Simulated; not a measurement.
{"formula": "GdCuAl2", "space_group": "Cmmm", "property": "Bader charges", "method": {"name": "r²SCAN, with Bader's analysis of the density", "program": "our DFT code", "known_error": "In our tests on over 100 crystals, our DFT code's and VASP's mean charges of an element differed by 0.01 e in the median, and by about 0.3 e at most, in perchlorates, where our DFT code's match a calculation with all the electrons."}, "notes": ["Sites are numbered by element in the order of the structure's list, and are given only where an element's atoms differ by 0.05 e or more.", "A Bader charge is not an oxidation state: in a salt it's usually smaller, and in an alloy it also counts how the atoms share the space.", "Our own script averages the atoms' charges, and gives any maximum of the density on a bond between two like atoms of a non-metal or metalloid to those atoms.", "Electrons between the atoms, as in an electride, count as an atom's unless the density has a maximum there.", "The remaining notes are on the crystal's structure and ground state.", "r²SCAN can choose the wrong magnetic order in a metal."], "structure": {"cell": {"a": 4.235, "b": 17.772, "c": 4.083}, "sites": [["Gd", "4i", 0, 0.3576, 0], ["Cu", "4j", 0, 0.0764, 0.5], ["Al", "2a", 0, 0, 0], ["Al", "2c", 0.5, 0, 0.5], ["Al", "4j", 0, 0.2107, 0.5]], "relaxed_in": "r²SCAN", "starting_structure": "a calculated one from the Open Quantum Materials Database"}, "values": {"mean_charges_e": {"Gd": 1.45, "Cu": -2.12, "Al": 0.33}, "charges_of_unlike_sites_e": {"Al1": 0.99, "Al2": 0.79, "Al3": -0.22}, "mean_basin_volumes_Å3": {"Gd": 19.1, "Cu": 23.8, "Al": 17.0}}, "ground_state": {"method": "r²SCAN", "program": "our DFT code", "energy_above_hull_meV_per_atom": 44, "magnetic_order": "antiferromagnetic"}, "notes_on_the_results": {"notes": ["The remaining notes are on the crystal's structure and ground state.", "Another structure of this formula, one built by analogy with a form of PrAgAl₂, in space group R-3m, lies 31 meV per atom below the crystal."]}, "run_times": {"this_property": ["Our DFT code, r²SCAN single point with Bader charges (16 atoms, 270 k-points, spin-polarised): 21 s on 16 vCPUs (AMD EPYC)."]}}